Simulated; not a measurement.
{"formula": "La2Ge3Si", "space_group": "Pmm2", "property": "relaxed structure and formation energy", "method": {"name": "r²SCAN", "program": "dft", "known_error": "On alloys and other crystals with few anions or none in our tests, it missed measured formation enthalpies by 0.05 eV per atom and volumes by 1.5% on average. Its competing phases and elements may have used any of our builds. Put on one zero, their energies agreed within 0.13 meV per atom in nine of ten, but about one magnetic run in fifty ended in another state."}, "notes": ["A learned potential took the relaxation's first steps, and DFT finished it. No distortion of lower symmetry was looked for, except any that an order of spins or orbitals brings, so the crystal may be unstable against one.", "The hull is built from a list of measured and predicted phases of these elements, in the same method. Most of those were relaxed by a learned potential and then loosely by DFT, which in a few left the potential's cell as it was.", "The states at the Fermi level are averaged over about 0.1 eV.", "A label such as La1 counts that element's sites, in the structure's order.", "The formation energy is relative to double hcp La, diamond Ge and diamond Si."], "values": {"formation_energy_eV_per_atom": -0.691, "energy_above_hull_meV_per_atom": 64, "cohesive_energy_eV_per_atom": 4.72, "band_gap_eV": 0.0, "states_at_fermi_level_per_eV_per_atom": 0.54, "unenhanced_sommerfeld_coefficient_mJ_per_K2_per_mol_of_atoms": 1.27, "density_g_per_cm3": 6.14, "volume_Å3_per_atom": 23.62, "magnetic_order": "none", "dimensions_of_bonding": 3, "is_polar": true, "nearest_neighbours_Å": {"Ge–Si": 2.43, "Ge–Ge": 2.52, "La–Ge": 3.23, "La–Si": 3.23}, "neighbours": {"La1": "4 Si at 3.23 Å and 8 Ge (4 at 3.23, 2 at 3.36 and 2 at 3.50 Å)", "La2": "10 Ge (4 at 3.26, 4 at 3.28 and 2 at 3.56 Å) and 2 Si at 3.45 Å", "Ge1": "2 Si at 2.43 Å (114° apart), 1 Ge at 2.69 Å and 6 La (4 at 3.28 and 2 at 3.36 Å)", "Ge2": "3 Ge (2 at 2.52 and 1 at 2.69 Å) and 6 La (4 at 3.26 and 2 at 3.50 Å)", "Ge3": "1 Si at 2.50 Å, 2 Ge at 2.52 Å and 6 La (4 at 3.23 and 2 at 3.56 Å)", "Si": "3 Ge (2 at 2.43 and 1 at 2.50 Å) and 6 La (4 at 3.23 and 2 at 3.45 Å)"}, "lowest_mixture_of_other_formulas": [{"formula": "La3Ge5", "space_group": "Fdd2", "share_of_atoms": 0.8, "formation_energy_eV_per_atom": -0.855, "structure_is_from": "the Materials Project"}, {"formula": "LaSi2", "space_group": "I4_1/amd", "share_of_atoms": 0.1, "formation_energy_eV_per_atom": -0.705, "structure_is_from": "the Materials Project"}, {"formula": "Si", "share_of_atoms": 0.1}], "energy_above_that_mixture_meV_per_atom": 64}, "structure": {"cell": {"a": 4.083, "b": 4.346, "c": 7.988}, "sites": [["La", "1a", 0, 0, 0], ["La", "1c", 0.5, 0, 0.4909], ["Ge", "1b", 0, 0.5, 0.321], ["Ge", "1b", 0, 0.5, 0.6572], ["Ge", "1d", 0.5, 0.5, 0.8432], ["Si", "1d", 0.5, 0.5, 0.1557]], "relaxed_in": "r²SCAN", "before_relaxation": {"source": "a calculated one from the Alexandria database", "space_group": "Pmm2", "cell": {"a": 4.139, "b": 4.304, "c": 7.988}, "sites": [["La", "1a", 0, 0, 0], ["La", "1c", 0.5, 0, 0.488], ["Ge", "1b", 0, 0.5, 0.3204], ["Ge", "1b", 0, 0.5, 0.6544], ["Ge", "1d", 0.5, 0.5, 0.8412], ["Si", "1d", 0.5, 0.5, 0.1571]]}}, "notes_on_the_results": {"notes": ["Another structure of this formula, one from OQMD in space group Imm2, lies 34 meV per atom below the crystal. That structure has a formation energy of −0.724 eV per atom and 23.6 Å³ per atom, and is listed with 6 atoms in its primitive cell. On its own mesh of k-points, that structure's gap is zero in r²SCAN.", "No lower state came from starting with parallel or opposed spins."]}, "run_times": {"relaxation_and_ground_state": ["The learned potential PET-MAD, first guess at the structure, which DFT may not use (6 atoms): 19 s on 4 vCPUs (AMD EPYC).", "r²SCAN single point, 10 runs: from 10 s (6 atoms, 216 k-points, light settings) to 38 s (6 atoms, 64 k-points, spin-polarised) on 4 vCPUs (Intel Xeon), summing to 3.4 min.", "r²SCAN single point, 2 runs (12 atoms, 108 k-points, spin-polarised, light settings): 6 to 8 s each on 16 vCPUs (AMD EPYC).", "r²SCAN relaxation, 2 runs (6 atoms, 280 k-points): 26 s (4 steps) and 77 s (9 steps) on 4 vCPUs (Intel Xeon).", "r²SCAN relaxation (6 atoms, 600 k-points, 6 steps): 33 s on 16 vCPUs (Intel Xeon).", "r²SCAN single point with band energies (6 atoms, 320 k-points, bands at 282 k-points): 9 s on 16 vCPUs (AMD EPYC).", "Together these used 37 vCPU-minutes."]}}